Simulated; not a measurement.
{"formula": "Ti2Co2Au", "space_group": "P4/mbm", "property": "Bader charges", "method": {"name": "r²SCAN, with Bader's analysis of the density", "program": "our DFT code", "known_error": "In our tests on over 100 crystals, our DFT code's and VASP's mean charges of an element differed by 0.01 e in the median, and by about 0.3 e at most, in perchlorates, where our DFT code's match a calculation with all the electrons."}, "notes": ["A Bader charge is not an oxidation state: in a salt it's usually smaller, and in an alloy it also counts how the atoms share the space.", "Our own script averages the atoms' charges, and gives any maximum of the density on a bond between two like atoms of a non-metal or metalloid to those atoms.", "Electrons between the atoms, as in an electride, count as an atom's unless the density has a maximum there.", "The values leave out spin–orbit coupling.", "The remaining notes are on the crystal's structure and ground state.", "r²SCAN puts the magnetic metals Cr, Fe and Co too low in energy beside many of their compounds, so one that has been made can seem unstable, most of all where that element is among its competing phases.", "r²SCAN can give a metal moments that are too large, or that the real one lacks, and can choose the wrong order."], "values": {"mean_charges_e": {"Ti": 1.39, "Co": -0.91, "Au": -0.95}, "mean_basin_volumes_Å3": {"Ti": 9.6, "Co": 14.5, "Au": 20.6}}, "structure": {"cell": {"a": 6.86, "c": 2.92}, "sites": [["Ti", "4g", 0.1636, 0.6636, 0], ["Co", "4h", 0.3679, 0.8679, 0.5], ["Au", "2b", 0, 0, 0.5]], "relaxed_in": "r²SCAN", "starting_structure": "a calculated one from the Open Quantum Materials Database"}, "ground_state": {"method": "r²SCAN", "program": "our DFT code", "energy_above_hull_meV_per_atom": 83, "magnetic_order": "antiferromagnetic"}, "run_times": {"this_property": ["Our DFT code, r²SCAN single point with Bader charges (10 atoms, 600 k-points, spin-polarised): 47 s on 16 vCPUs (AMD EPYC)."]}}